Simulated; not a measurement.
{"formula": "Ba2SiO4", "space_group": "P2_1/m", "property": "band gap", "method": {"name": "HSE06, without phonons or spin–orbit coupling, but for the values that name the coupling", "program": "dft"}, "notes": ["Coordinates of k are in the reciprocal axes of the conventional cell."], "caution": "The crystal's structure or ground state is in some doubt; see the notes after the results.", "values": {"band_gap_eV": 6.13, "gap_type": "indirect", "valence_top_at": "zone-boundary point k = (0.5, 0, −0.5)", "conduction_bottom_at": "Γ", "least_direct_gap_eV": 6.16, "least_direct_gap_at": "Γ", "band_gap_with_spin_orbit_eV": 6.13}, "structure": {"cell": {"a": 5.804, "b": 5.738, "c": 7.736, "beta": 105.3}, "sites": [["Ba", "2e", 0.2107, 0.25, 0.0234], ["Ba", "2e", 0.2763, 0.25, 0.5464], ["Si", "2e", 0.7784, 0.25, 0.2194], ["O", "2e", 0.5723, 0.25, 0.3294], ["O", "2e", 0.6633, 0.25, 1.002], ["O", "4f", 0.0479, 0.522, 0.7272]], "relaxed_in": "r²SCAN", "starting_structure": "a calculated one from the Open Quantum Materials Database"}, "ground_state": {"method": "r²SCAN", "program": "dft", "energy_above_hull_meV_per_atom": 74, "band_gap_eV": 5.19, "magnetic_order": "none"}, "notes_on_the_results": {"notes": ["Spin–orbit coupling doesn't change the gap in r²SCAN on this structure, and so is taken not to change HSE06's.", "The remaining notes are on the crystal's structure and ground state.", "The crystal lies 74 meV per atom above another structure of this formula, one from the Materials Project in space group Pnma."], "on_the_method": {"known_error": "In our tests on 19 crystals other than halides to which it gave over 6 eV, HSE06 missed the measured gap, mostly an edge of absorption, by 0.65 eV on average, and was usually too narrow."}}, "run_times": {"this_property": ["HSE06 single point with band energies (14 atoms, 24 k-points, bands at 6 k-points): 19 s on 16 vCPUs (AMD EPYC).", "r²SCAN+SOC single point with band energies (14 atoms, 36 k-points, with a search for the band edges over many further k-points): 15 s on 16 vCPUs (AMD EPYC).", "Together these used 9.1 vCPU-minutes.", "Of these, the runs added for a study of the band edges with spin–orbit coupling (methods run: r²SCAN+SOC) used 4.0 vCPU-minutes.", "A calculation may also rest on runs that weren't added for it."]}}